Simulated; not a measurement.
{"formula": "Cd2Zn2Te3Se", "space_group": "C2", "property": "lattice thermal conductivity", "of": {"temperature_K": 300}, "method": {"name": "the phonons' Boltzmann equation with three-phonon, four-phonon and isotope scattering, and wave-like tunnelling between branches, on forces from r²SCAN+rVV10", "program": "The DFT code, phono3py 4.13 and FourPhonon 1.3, with our own scripts for the force constants", "known_error": "In our test of r²SCAN near 300 K on 44 crystals that are bonded in three dimensions, it lay typically 13% above single crystals' measured values and 50% above polycrystals', and one in ten was off by a factor of 2."}, "notes": ["Cd and Zn are ordered here on sites with like surroundings, over which a real sample may mix them at random. The conductivity is the ordered model's. Scattering by disorder is left out, so the disordered alloy's may be several times lower, above all where it mixes unlike masses.", "The conductivity is a mean over directions, for the perfect lattice as it is at 0 K, whether or not that survives to this temperature.", "The force constants were fitted to the forces in 178 randomly displaced supercells, with Born charges found by perturbation theory with r²SCAN.", "The strongest bonds set the cubic forces' share, which says little of a loosely held atom.", "The carriers' medians are weighted by the heat that each mode carries, and that of the free path needn't be the product of the other two. These medians follow whichever modes still carry the heat, so more scattering can raise them.", "Branches are counted from the lowest at each wavevector.", "The phonons' mesh has 1,210 wavevectors, and a listed mode's share of the heat is that of all its equivalent wavevectors together. The modes nearest Γ also stand for the longer waves that the mesh misses, so their shares, and those of the lowest frequencies, depend on the mesh. The four-phonon rates are sampled at random, so the lifetime and share of a mode that is scattered mostly that way can be far off.", "Tunnelling between branches is in the conductivity, and is left out of the shares of the heat and of the medians.", "The grains' walls are taken to scatter every phonon. The values by axis within one grain have the bulk crystal's tunnelling.", "An element's sites are numbered in the order in which the structure lists them.", "Wavevectors q are in the reciprocal axes of the conventional cell.", "The values leave out spin–orbit coupling.", "The remaining notes are on the crystal's structure and ground state.", "The gap in r²SCAN+rVV10 is typically 20 to 30% too narrow, by our tests.", "With spin–orbit coupling a gap in r²SCAN+rVV10 is usually too narrow, so it needn't be nearer the real one than the gap without."], "structure": {"cell": {"a": 13.68, "b": 6.223, "c": 6.215, "beta": 116.54}, "sites": [["Cd", "4c", 0.1208, 0, 0.8609], ["Zn", "4c", 0.12, 0.4766, 0.3829], ["Te", "2a", 0, 0.711, 0], ["Te", "4c", 0.2501, 0.2364, 0.2751], ["Se", "2b", 0, 0.2624, 0.5]], "relaxed_in": "r²SCAN+rVV10", "starting_structure": "a calculated one from the Open Quantum Materials Database"}, "values": {"conductivity_W_per_m_K": 4.6, "conductivity_by_axis_W_per_m_K": {"a": 4.4, "b": 4.7, "c": 4.7}, "isotopically_pure_conductivity_W_per_m_K": 4.7, "conductivity_in_100_nm_grains_W_per_m_K": 2.3, "conductivity_by_axis_within_one_100_nm_grain_W_per_m_K": {"a": 2.2, "b": 2.4, "c": 2.4}, "frequency_below_which_heat_is_carried_in_100_nm_grains_cm-1": {"50%": 38, "90%": 96}, "percent_of_heat_by_the_lowest_three_branches_in_100_nm_grains": 57, "lattice_thermal_diffusivity_mm2_per_s": 3.4, "isochoric_heat_capacity_MJ_per_m3_K": 1.35, "heat_carriers": {"median_free_path_nm": 110, "median_speed_km_per_s": 1.9, "median_lifetime_ps": 59, "percent_of_heat_capacity_that_carries_half_the_heat": 0.68}, "frequency_below_which_heat_is_carried_cm-1": {"50%": 27, "90%": 74}, "percent_of_heat_by_frequency_cm-1": {"0 to 20": 35, "20 to 30": 24, "30 to 40": 17, "40 to 50": 5, "50 to 60": 5, "60 to 70": 3, "70 to 80": 3, "80 to 90": 2, "90 to 100": 2, "over 100": 4}, "percent_of_heat_by_branch": {"1": 28, "2": 27, "3": 22, "4": 2, "5": 3, "6": 2, "7 to 24": 16}, "modes_that_carry_the_most_heat": [{"branch": 3, "at": "q = (0, 1/11, 0)", "equivalent_wavevectors": 2, "frequency_cm-1": 17, "speed_km_per_s": 3.4, "lifetime_ps": 210, "percent_of_heat": 2.7}, {"branch": 3, "at": "q = (0, 0, 1/11)", "equivalent_wavevectors": 2, "frequency_cm-1": 20, "speed_km_per_s": 3.6, "lifetime_ps": 180, "percent_of_heat": 2.7}, {"branch": 3, "at": "q = (1/5, 0, −1/11)", "equivalent_wavevectors": 2, "frequency_cm-1": 20, "speed_km_per_s": 3.5, "lifetime_ps": 150, "percent_of_heat": 2.2}, {"branch": 3, "at": "q = (1/5, 0, 0)", "equivalent_wavevectors": 2, "frequency_cm-1": 18, "speed_km_per_s": 3.3, "lifetime_ps": 180, "percent_of_heat": 2.2}, {"branch": 3, "at": "q = (1/5, 1/11, 0)", "equivalent_wavevectors": 4, "frequency_cm-1": 27, "speed_km_per_s": 3.5, "lifetime_ps": 87, "percent_of_heat": 2.1}, {"branch": 2, "at": "q = (1/5, 1/11, −1/11)", "equivalent_wavevectors": 4, "frequency_cm-1": 14, "speed_km_per_s": 2.2, "lifetime_ps": 190, "percent_of_heat": 1.9}, {"branch": 3, "at": "q = (0, 1/11, 1/11)", "equivalent_wavevectors": 4, "frequency_cm-1": 28, "speed_km_per_s": 3.8, "lifetime_ps": 67, "percent_of_heat": 1.9}, {"branch": 2, "at": "q = (0, 1/11, 1/11)", "equivalent_wavevectors": 4, "frequency_cm-1": 14, "speed_km_per_s": 2.3, "lifetime_ps": 160, "percent_of_heat": 1.7}], "heat_capacity_weighted_anharmonic_linewidth_percent_of_frequency": 1.6, "cubic_forces_at_classical_thermal_displacements_percent_of_harmonic": 23, "four_phonon_percent_of_heat_carrying_phonons_scattering": 18, "tunnelling_percent_of_conductivity": 2}, "ground_state": {"method": "r²SCAN+rVV10", "program": "dft", "energy_above_hull_meV_per_atom": 23, "magnetic_order": "none"}, "notes_on_the_results": {"notes": ["The conductivity would be 26% higher without four-phonon scattering, and 1% lower in the relaxation-time approximation.", "Our own correction for the longest sound waves, which phono3py's mesh samples poorly, gives 14% of the conductivity.", "Tunnelling isn't calculated again for the mean values without four-phonon scattering, with one isotope of each element and in grains, but is held at 0.08 W/(m K).", "By the fitted force constants, the lowest optical mode at Γ is 42 cm⁻¹, with 49% of its kinetic energy on Cd, 36% on Te (23% on Te2 and 13% on Te1) and 10% on Zn; and the lowest mode of the waves that double the cell, at q = (1/2, 1/2, 1/2), is 33 cm⁻¹, with 48% of its kinetic energy on Te (37% on Te2 and 11% on Te1) and 44% on Cd. Under 40 cm⁻¹ the fit can be off by tens of cm⁻¹, and can hide a weak instability.", "A separate calculation of its harmonic spectrum, by frozen waves, found no imaginary mode at its own wavevectors."]}, "run_times": {"this_property": ["Drawing of randomly displaced supercells: 2 s on 4 vCPUs (AMD EPYC).", "r²SCAN+rVV10 single point, 158 runs: from 8 s (32 atoms, 9 k-points) to 45 s (40 atoms, 9 k-points) on 16 vCPUs (AMD EPYC), summing to 41 min.", "r²SCAN+rVV10 single point, 24 runs (24 atoms, 9 k-points): 25 to 42 s each on 4 vCPUs (AMD EPYC), summing to 13 min.", "r²SCAN DFPT permittivity and Born charges with their ground state (8 atoms, 96 k-points, 320-point k-mesh for the density and further k-points of its own for the field's response): 99 s on 16 vCPUs (AMD EPYC).", "phono3py and FourPhonon, phonon Boltzmann transport with three-phonon scattering and randomly sampled four-phonon processes, after a fit of force constants to given forces (8 atoms, 1,210 three-phonon q-points): 5.2 min on 16 vCPUs (AMD EPYC).", "Together these used 14 vCPU-hours."]}}